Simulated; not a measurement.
{"formula": "CdAl4O7", "space_group": "C2/c", "property": "Seebeck coefficient against doping and temperature", "of": {"carriers": "electrons"}, "method": {"name": "Boltzmann equation at a constant relaxation time, on r²SCAN's bands with spin–orbit coupling", "program": "The DFT code and BoltzTraP2 26.3.1", "known_error": "In our only tests with gaps over 1 eV in r²SCAN, on three oxides and TiCoSb, whose gaps reach 2.2 eV, it fell short of all 14 measured coefficients, typically by a third."}, "notes": ["BoltzTraP2 interpolated the bands from 154 k-points that symmetry leaves distinct, and misses further points near the edges by about 1 meV.", "Each mass is that of one parabolic band with as many electrons and the same conductivity or Seebeck coefficient.", "The values without an axis are for grains of all orientations side by side. In so low a symmetry the axes are the conductivity's principal ones, which are found anew at each doping and temperature.", "While one sign of carrier conducts, the coefficient depends on how the relaxation time changes with energy, and not on its length. The second set of values has scattering in proportion to the density of states, which in doped crystals missed measurements by more, nearly always falling short, and sometimes had the wrong sign.", "The highest power factor is sought among the dopings of 10¹⁷ to 10²¹ per cm³ that give the coefficient the carriers' own sign, and leave the Fermi level within 0.5 eV of the gap.", "Doping only moves the Fermi level in the static crystal's bands, which is crude at 10²¹ per cm³. Phonon drag and polarons are left out, and whether the crystal can be so doped or so heated isn't calculated.", "The remaining notes are on the crystal's structure and ground state.", "The gap in r²SCAN is typically 20 to 30% too narrow, by our tests."], "caution": "Some of these results are doubtful; see the notes after them.", "structure": {"cell": {"a": 12.629, "b": 8.854, "c": 5.417, "beta": 105.39}, "sites": [["Cd", "4e", 0, 0.2101, 0.25], ["Al", "8f", 0.1226, 0.4383, 0.7388], ["Al", "8f", 0.1578, 0.0835, 0.8159], ["O", "4e", 0, 0.4712, 0.25], ["O", "8f", 0.1144, 0.0652, 0.0963], ["O", "8f", 0.1162, 0.2504, 0.648], ["O", "8f", 0.1962, 0.4461, 0.0715]], "relaxed_in": "r²SCAN", "starting_structure": "a calculated one from the Materials Project"}, "values": {"net_doping_per_cm3": [1e+18, 1e+19, 1e+20, 1e+21], "seebeck_coefficient_microvolt_per_K": {"300 K": [-382, -194, -59, null], "600 K": [-473, -278, -110, null], "900 K": [-526, -330, -150, null]}, "seebeck_coefficient_with_scattering_by_density_of_states_microvolt_per_K": {"300 K": [-333, -152, -37, null], "600 K": [-424, -231, -75, null], "900 K": [-476, -281, -107, null]}, "seebeck_coefficient_by_axis_microvolt_per_K": {"best conducting": {"300 K": [-382, -194, -59, null], "600 K": [-473, -278, -110, null], "900 K": [-526, -330, -149, null]}, "second": {"300 K": [-382, -194, -60, null], "600 K": [-474, -279, -111, null], "900 K": [-528, -331, -151, null]}, "third": {"300 K": [-382, -194, -59, null], "600 K": [-472, -278, -109, null], "900 K": [-526, -329, -149, null]}}, "conductivity_over_relaxation_time_1e18_per_ohm_m_s": {"300 K": [0.066, 0.65, 6.2, null], "600 K": [0.064, 0.63, 6.1, null], "900 K": [0.062, 0.62, 6.0, null]}, "conductivity_over_relaxation_time_by_axis_1e18_per_ohm_m_s": {"best conducting": {"300 K": [0.069, 0.69, 6.5, null], "600 K": [0.067, 0.67, 6.4, null], "900 K": [0.065, 0.65, 6.2, null]}, "second": {"300 K": [0.065, 0.64, 6.1, null], "600 K": [0.063, 0.63, 6.1, null], "900 K": [0.062, 0.61, 6.0, null]}, "third": {"300 K": [0.063, 0.62, 5.9, null], "600 K": [0.061, 0.61, 5.8, null], "900 K": [0.059, 0.59, 5.7, null]}}, "fermi_level_above_the_conduction_band_bottom_eV": {"300 K": [-0.05, 0.02, 0.18, null], "600 K": [-0.15, -0.03, 0.16, null], "900 K": [-0.28, -0.1, 0.14, null]}, "conductivity_mass_in_electron_masses": {"300 K": [0.43, 0.43, 0.46, null], "600 K": [0.44, 0.44, 0.46, null], "900 K": [0.46, 0.46, 0.47, null]}, "seebeck_mass_in_electron_masses": {"300 K": [0.42, 0.42, 0.43, null], "600 K": [0.43, 0.43, 0.43, null], "900 K": [0.43, 0.43, 0.44, null]}, "highest_power_factor_over_relaxation_time_1e10_W_per_m_K2_s": {"300 K": 2.7, "600 K": 7.5, "900 K": 13}, "doping_at_that_power_factor_per_cm3": {"300 K": 3e+19, "600 K": 7e+19, "900 K": 1e+20}, "seebeck_coefficient_at_that_power_factor_microvolt_per_K": {"300 K": -129, "600 K": -131, "900 K": -137}, "gap_of_these_bands_eV": 3.8}, "ground_state": {"method": "r²SCAN", "program": "dft", "energy_above_hull_meV_per_atom": 20, "magnetic_order": "none"}, "notes_on_the_results": {"notes": ["The bands have a gap of 3.80 eV, against a gap of 3.80 eV without spin–orbit coupling.", "Within 0.3 eV of their bottom, the conduction bands have minima at Γ (one valley).", "A null Seebeck coefficient at one doping is where the Fermi level would lie over 0.5 eV beyond the gap, which wasn't calculated."]}, "run_times": {"this_property": ["r²SCAN+SOC single point with band energies, 3 runs (24 atoms, 36 k-points): from 14 s (bands at 12 k-points) to 63 s (bands at 130 k-points) on 16 vCPUs, summing to 1.7 min.", "BoltzTraP2, band interpolation and Boltzmann transport (24 atoms, 12 bands, 154 irreducible k-points): 5 s on 4 vCPUs (Intel Xeon).", "BoltzTraP2, band interpolation and search for valleys (24 atoms, 12 bands, 154 irreducible k-points): 2 s on 4 vCPUs (Intel Xeon).", "Together these used 27 vCPU-minutes."]}}